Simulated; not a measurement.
{"material": "amorphous Ta₅₇Al₄₃ oxide", "nominal_atomic_percent": {"Al": 14.01, "O": 67.43, "Ta": 18.57}, "how_its_cells_were_made": "The learned potential PET-MAD-S 1.6 cooled 6 melts of about 98 atoms (starting temperature 3800 to 4300 K) at 85 to 94 K/ps, with its pressure corrected to DFT's, to 45% of their starting temperature, and then to 300 K in a few ps. VASP, in r²SCAN+rVV10 without spin, then relaxed each glass's atoms and volume at 0 K. Springs kept the hot anions from pairing. So fast a quench leaves more disorder than a real glass has, and the composition may really crystallise or unmix.", "cell": "Number 5 of 6. One cell's values scatter about the glass's.", "atoms_in_the_cell": {"Al": 14, "O": 66, "Ta": 18}, "structure": {"method": "A learned potential's quench, last relaxed in r²SCAN+rVV10 by our DFT code.", "cubic_cell_side_angstrom": 10.749, "positions_angstrom": {"Al": [[9.47, 4.62, 6.37], [2.37, 5.81, 2.89], [4.31, 4.91, 5.8], [0.89, 0.77, 4.27], [2.77, 8.21, 0.92], [2.59, 3.5, 4.55], [0.85, 7.57, 9.32], [8.82, 6.94, 5.02], [3.55, 10.62, 2.39], [1.03, 4.55, 8.77], [7.91, 10.22, 1.35], [9.89, 5.4, 3.23], [2.38, 8.99, 4.16], [0.25, 3.05, 2.75]], "O": [[0.02, 5.05, 7.45], [3.96, 9.53, 0.74], [7.24, 1.28, 5.11], [7.54, 8.09, 4.8], [8.55, 10.12, 6.32], [8.52, 5.62, 0.06], [3.0, 6.49, 1.29], [0.35, 9.99, 7.85], [5.67, 3.11, 0.57], [6.69, 3.23, 3.26], [5.49, 6.97, 3.4], [3.81, 3.18, 5.74], [9.81, 7.19, 3.32], [9.39, 9.88, 2.3], [8.06, 5.69, 3.78], [4.77, 1.09, 2.65], [2.39, 0.05, 3.75], [0.39, 9.61, 4.39], [2.75, 3.84, 0.53], [0.83, 4.89, 2.68], [7.15, 0.16, 8.42], [6.69, 9.66, 2.62], [5.18, 5.2, 10.07], [6.69, 0.57, 0.37], [10.33, 7.7, 0.67], [1.82, 7.04, 4.16], [0.34, 0.81, 6.0], [8.07, 2.86, 10.58], [8.91, 3.19, 5.63], [5.31, 7.26, 7.12], [2.83, 8.83, 5.89], [3.81, 9.62, 8.4], [9.49, 1.61, 8.3], [7.22, 4.39, 8.62], [2.23, 1.97, 7.32], [2.72, 0.83, 0.99], [1.56, 4.52, 5.52], [1.75, 8.79, 2.25], [1.9, 8.77, 10.21], [5.32, 1.53, 7.15], [3.58, 4.79, 3.75], [0.39, 2.36, 1.18], [4.06, 9.11, 3.39], [4.98, 4.44, 7.48], [5.66, 9.74, 5.7], [9.92, 7.79, 8.91], [5.97, 5.23, 5.38], [3.19, 6.21, 6.27], [3.78, 1.57, 9.4], [1.24, 5.89, 9.89], [1.57, 7.35, 7.64], [7.75, 8.68, 0.39], [10.18, 5.54, 5.01], [8.22, 5.9, 6.51], [7.91, 1.2, 2.42], [2.83, 4.29, 8.67], [9.37, 3.75, 2.88], [10.12, 1.5, 3.66], [3.56, 7.05, 9.22], [7.2, 6.98, 8.84], [0.73, 2.89, 9.27], [1.59, 2.42, 3.73], [6.48, 5.3, 1.54], [10.27, 7.72, 5.99], [1.46, 0.57, 9.6], [9.19, 0.09, 10.7]], "Ta": [[5.97, 8.74, 3.97], [10.28, 9.62, 6.19], [3.18, 10.46, 9.94], [0.56, 1.19, 7.94], [6.97, 4.44, 10.57], [1.2, 6.3, 5.93], [8.43, 2.32, 3.99], [3.36, 5.46, 10.2], [8.18, 1.15, 9.69], [6.33, 5.27, 3.39], [6.68, 0.26, 6.56], [6.56, 5.77, 7.47], [3.95, 2.69, 7.71], [10.56, 8.54, 2.28], [3.55, 7.92, 7.38], [8.56, 7.4, 10.13], [6.19, 1.83, 1.79], [1.83, 2.28, 0.09]]}}, "density": {"method": "The volume that VASP's r²SCAN+rVV10 gave after the learned potential's quench.", "known_error": "It was 4% from the measured density (root mean square) in 45 oxide glasses and dense films.", "g_per_cm3": 6.27}, "thermal_conductivity": {"method": "Calculated by the harmonic theory of Allen and Feldman, in r²SCAN+rVV10 without spin, by our plane-wave PAW DFT code. That relaxed the cell's atoms again at its volume, to 0.003 eV/Å, and found its force constants by perturbation theory, at 500 eV and Γ. They were interpolated to 4×4×4 wavevectors, with the long-ranged forces of the Born charges. A mode's diffusivity sums its couplings to the others by the heat flux, and we gave that sum's delta function a Gaussian's standard deviation of 1.3 meV, which is four spacings of the lower half of the modes. The modes have Bose–Einstein statistics, and the structure is frozen at every temperature. Anharmonicity, the long free paths of sound waves, any electrons' heat and a film's interfaces are left out.", "known_error": "It usually reads low, and it failed its check on films. For about 55 bulk oxide glasses at room temperature, it gave a median 0.8 of the measured value, and 0.65 to 1.1 for eight in ten. About a quarter of those were measured as diffusivities, which we multiplied by our own heat capacities. For 19 oxide and nitride films the median was 0.8 too, but that range was 0.5 to 1.6, and it predicted the changes between one laboratory's films no better than assuming none. In–Zn and In–Ga–Zn oxides read 0.45 to 0.75, and no oxide of Hf or Zr could be checked. Other temperatures are nearly unchecked, and the cold values can be much lower still, as Si₃N₄'s was at 100 K.", "at_300_k_w_per_m_k": 0.754, "along_x_y_and_z_at_300_k_w_per_m_k": [0.73, 0.786, 0.745], "by_temperature_w_per_m_k": {"100 K": 0.35, "150 K": 0.5, "200 K": 0.611, "250 K": 0.693, "300 K": 0.754, "400 K": 0.833, "500 K": 0.88, "600 K": 0.909}}, "dielectric_response": {"method": "Perturbation theory in r²SCAN+rVV10 by our DFT code, on a shifted 2×2×2 mesh, with the ions' part from the harmonic modes at Γ. One soft mode can dominate that part in a cell.", "known_error": "These weren't themselves checked against measurements. In 356 oxide cells both constants were a median 2% above those of a method in VASP, whose static constant erred by about 25% against measured oxides. That one was 1.6 to 1.8 times too high for five of nine films with much La or Zr, and only 0.4 to 0.6 of the four highest measured constants, those of Nb₂O₅, SrTa₂O₆, LaLuO₃ and a bismuth borate.", "electronic_dielectric_constant": 3.77, "static_dielectric_constant": 15.1, "mean_born_charges_e": {"Al": 3.15, "O": -2.22, "Ta": 5.71}}, "run_times": ["r²SCAN+rVV10 relaxation, perturbation theory with a field and Allen–Feldman sums in our DFT code (98 atoms): 476 s on 16 vCPUs (AMD EPYC)."]}